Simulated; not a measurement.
{"formula": "Ba3SnCl8", "space_group": "I4/mmm", "property": "effective masses", "method": {"name": "r²SCAN+rVV10 without spin–orbit coupling or phonons, as the bare bands' conductivity masses, averaged over each edge's carriers at 300 K", "program": "The DFT code and BoltzTraP2 26.3.1", "known_error": "In our tests against HSE06 with spin–orbit coupling, r²SCAN's mean masses were 8% off for the electrons of 12 semiconductors and 13% off for the holes of nine, which were mostly too light."}, "notes": ["A carrier's mass is the harmonic mean over directions.", "The distance to the next band is the least at one k-point, among the states within 0.1 eV of the edge.", "Spin–orbit coupling on its heavy atoms can change the masses markedly.", "Coordinates of k are in the reciprocal axes of the conventional cell.", "The remaining notes are on the crystal's structure and ground state.", "The gap of a halide in r²SCAN+rVV10 is typically 25 to 35% too narrow, by our tests.", "With spin–orbit coupling a gap in r²SCAN+rVV10 is usually too narrow, so it needn't be nearer the real one than the gap without."], "values": {"electron_mass_mₑ": 1.1, "electron_masses_by_direction_mₑ": {"in the ab plane": 0.74, "along c": 46}, "electron_density_of_states_mass_mₑ": 4.3, "effective_density_of_conduction_states_at_300_K_per_cm3": 2.2e+20, "conduction_bottom_at": "zone-boundary point k = (0.5, 0, 0.5)", "distance_to_the_next_conduction_band_eV": 0.19, "hole_mass_mₑ": 2.0, "hole_masses_by_direction_mₑ": {"in the ab plane": 1.3, "along c": 24}, "hole_density_of_states_mass_mₑ": 3.2, "effective_density_of_valence_states_at_300_K_per_cm3": 1.5e+20, "valence_top_at": "zone-boundary point k = (0.5, 0.5, 0.5)", "distance_to_the_next_valence_band_eV": 0.71}, "structure": {"cell": {"a": 7.185, "c": 14.352}, "sites": [["Ba", "2a", 0, 0, 0], ["Ba", "4d", 0, 0.5, 0.25], ["Sn", "2b", 0, 0, 0.5], ["Cl", "16m", 0.2426, 0.2426, 0.3784]], "relaxed_in": "r²SCAN+rVV10", "starting_structure": "a calculated one, made by putting other elements into a structure from the Materials Project or the Crystallography Open Database and relaxing it with the learned potential PET-OMat"}, "ground_state": {"method": "r²SCAN+rVV10", "program": "dft", "energy_above_hull_meV_per_atom": 38, "magnetic_order": "none"}, "run_times": {"this_property": ["r²SCAN+rVV10 single point with band energies, 2 runs (12 atoms, 32 k-points): 12 s (bands at 20 k-points) and 15 s (bands at 1 k-point) on 4 vCPUs (Intel Xeon).", "r²SCAN+rVV10 single point with band energies, 4 runs (12 atoms, 32 k-points): from 15 s (bands at 136 k-points) to 23 s (bands at 258 k-points) on 16 vCPUs (Intel Xeon), summing to 79 s.", "BoltzTraP2, band interpolation and Boltzmann transport (12 atoms, 4 bands, 374 irreducible k-points): 3 s on 4 vCPUs (AMD EPYC).", "Together these used 23 vCPU-minutes."]}}